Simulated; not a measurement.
{"formula": "GaHfF5", "space_group": "C2/c", "property": "relaxed structure and formation energy", "method": {"name": "r²SCAN", "program": "dft", "known_error": "On oxides and halides in our tests, it missed measured formation enthalpies by 0.07 eV per atom and volumes by 1% on average. Its competing phases and elements may have used one too. Put on one zero, their energies agreed within 0.13 meV per atom in nine of ten, but about one magnetic run in fifty ended in another state."}, "notes": ["The values with spin–orbit coupling rest on a further run, with no atom moved. All the others leave it out.", "The hull is built from a list of measured and predicted phases of these elements, in the same method. Most of those were relaxed by a learned potential and then loosely by DFT, which in a few left the potential's cell as it was.", "In our tests the cohesive energies of 22 transition metals missed by 0.4 eV per atom on average, and a compound carries its elements' errors in proportion.", "A label such as F1 counts that element's sites, in the structure's order.", "Our list of phases has no other structure of this formula, so none was compared.", "The gap of a halide in r²SCAN is typically 25 to 35% too narrow, by our tests."], "caution": "Some of these results are doubtful; see the notes after them.", "structure": {"cell": {"a": 8.236, "b": 7.667, "c": 7.874, "beta": 101.73}, "sites": [["Ga", "4e", 0, 0.4652, 0.25], ["Hf", "4a", 0, 0, 0], ["F", "4e", 0, 0.9165, 0.25], ["F", "8f", 0.0661, 0.2351, 0.0988], ["F", "8f", 0.235, 0.0642, 0.5301]], "relaxed_in": "r²SCAN", "before_relaxation": {"source": "a calculated one from the Alexandria database", "space_group": "C2/c", "cell": {"a": 9.504, "b": 7.68, "c": 8.115, "beta": 111.25}, "sites": [["Ga", "4e", 0, 0.4834, 0.25], ["Hf", "4a", 0, 0, 0], ["F", "4e", 0, 0.9393, 0.25], ["F", "8f", 0.0299, 0.2501, 0.0709], ["F", "8f", 0.2206, 0.0352, 0.5864]]}}, "values": {"formation_energy_eV_per_atom": -3.306, "energy_above_hull_meV_per_atom": 158, "cohesive_energy_eV_per_atom": 5.25, "band_gap_eV": 4.51, "gap_is_direct": true, "least_direct_gap_eV": 4.51, "density_g_per_cm3": 4.68, "volume_Å3_per_atom": 17.39, "magnetic_order": "none", "formation_energy_with_spin_orbit_eV_per_atom": -3.303, "band_gap_with_spin_orbit_eV": 4.43, "least_direct_gap_with_spin_orbit_eV": 4.44, "dimensions_of_bonding": 3, "is_polar": false, "nearest_neighbours_Å": {"Hf–F": 1.96, "Ga–F": 2.26}, "neighbours": {"Ga": "4 F (2 at 2.26 and 2 at 2.50 Å) [GaF₄, all to one side, with angles of 77, 80, 91 and 170°]", "Hf": "6 F (2 at 1.96, 2 at 1.99 and 2 at 2.07 Å) [HfF₆ octahedron]", "F1": "2 Hf at 2.07 Å (144° apart)", "F2": "1 Hf at 1.99 Å and 1 Ga at 2.26 Å (Hf–F–Ga 147°)", "F3": "1 Hf at 1.96 Å and 1 Ga at 2.50 Å (Hf–F–Ga 139°)"}, "shortest_distances_of_other_pairs_Å": {"Hf–Hf": 3.94, "Ga–Ga": 3.97}, "lowest_mixture_of_other_formulas": [{"formula": "HfF4", "space_group": "P4_2/m", "share_of_atoms": 0.714, "formation_energy_eV_per_atom": -4.076, "structure_is_by_analogy": true}, {"formula": "GaF3", "space_group": "R-3c", "share_of_atoms": 0.191, "formation_energy_eV_per_atom": -2.903, "structure_is_from": "the Materials Project"}, {"formula": "Ga", "share_of_atoms": 0.095}], "energy_above_that_mixture_meV_per_atom": 158}, "notes_on_the_results": {"notes": ["DFT reaches this structure both by itself and after a learned potential has taken the relaxation's first steps. No distortion of lower symmetry was looked for, except any that an order of spins or orbitals brings, so the crystal may be unstable against one.", "The crystal's relaxation moved far from the starting structure.", "Through its 4 F, Ga shares corners with 4 Hf. Through its 6 F, Hf shares corners with 4 Ga and 2 Hf (Hf–F–Hf 144°).", "The formation energy is relative to α-Ga, hcp Hf and F₂ molecules.", "The HfF₄ in the mixture lies 6 meV per atom below a measured form, which is in space group C2/c (COD 1539700).", "No moments survive from a start with parallel spins.", "The band gap is direct, at the zone-boundary point k = (1, 0, 0). Here k is in the reciprocal axes of the conventional cell."]}, "run_times": {"relaxation_and_ground_state": ["The learned potential PET-MAD, first guess at the structure, which DFT may not use (14 atoms): 19 s on 4 vCPUs (AMD EPYC).", "r²SCAN single point, 3 runs (14 atoms): from 7 s (30 k-points) to 19 s (45 k-points, spin-polarised) on 4 vCPUs (AMD EPYC), summing to 37 s.", "r²SCAN relaxation, 3 runs (14 atoms): from 6 s (45 k-points, 2 steps) to 12 s (45 k-points, 10 steps) on 16 vCPUs (AMD EPYC), summing to 28 s.", "r²SCAN relaxation, 2 runs (14 atoms, 30 k-points): 20 s (8 steps) and 21 s (9 steps) on 4 vCPUs (AMD EPYC).", "r²SCAN single point with band energies (14 atoms, 45 k-points, bands at 100 k-points): 6 s on 16 vCPUs (AMD EPYC).", "r²SCAN single point with band energies (14 atoms, 45 k-points, bands at 25 k-points): 11 s on 4 vCPUs (AMD EPYC).", "r²SCAN+SOC single point with band energies (14 atoms, 30 k-points, bands at 9 k-points): 11 s on 16 vCPUs (AMD EPYC).", "Together these used 19 vCPU-minutes."]}}